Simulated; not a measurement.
{"formula": "Ca2HfWO6", "space_group": "P2_1/c", "property": "band gap", "method": {"name": "HSE06, without phonons or spin–orbit coupling", "program": "dft", "known_error": "In our one test on a magnet of a 4d or 5d metal HSE06's gap was about 2 eV wider than the measured one, and in 44 magnetic insulators of 3d metals it missed by 0.7 eV on average."}, "notes": ["Those differ slightly, which adds to the error of any difference between the runs, and can by itself fail a check.", "Whether the gap is direct is judged in the zone of the magnetic cell, which is twice as large as the crystal's primitive cell and folds its bands.", "Spin–orbit coupling, which is left out, may change this gap.", "An atomic sphere holds only a third to three quarters of a 4d or 5d ion's spin.", "The remaining notes are on the crystal's structure and ground state.", "The gap in r²SCAN+U may be too narrow, but a U on Mo or W can also open a gap in a crystal that is really a metal.", "The magnetic orders were compared without spin–orbit coupling, which is strong on W, and can change which is lowest.", "r²SCAN+U can choose the wrong magnetic order, or give one to a crystal that really has none."], "caution": "Some of these results are doubtful; see the notes after them.", "structure": {"cell": {"a": 5.537, "b": 5.702, "c": 9.626, "beta": 125.27}, "sites": [["Ca", "4e", 0.2655, 0.052, 0.7494], ["Hf", "2a", 0, 0, 0], ["W", "2d", 0.5, 0, 0.5], ["O", "4e", 0.1525, 0.034, 0.2538], ["O", "4e", 0.2538, 0.7062, 0.056], ["O", "4e", 0.3555, 0.2084, 0.0524]], "relaxed_in": "r²SCAN+U (U = 3 eV on W)", "starting_structure": "a guess, made by putting other elements into a known structure and scaling its cell"}, "values": {"band_gap_eV": 1.48, "gap_type": "indirect", "least_direct_gap_eV": 1.59, "band_gap_with_spin_orbit_eV": null, "sizes_of_the_largest_moments_within_atomic_spheres_μB": {"W": 0.89}}, "ground_state": {"method": "r²SCAN+U", "program": "dft", "energy_above_hull_meV_per_atom": 60, "band_gap_eV": 1.73, "band_gap_with_spin_orbit_eV": 1.68, "magnetic_order": "antiferromagnetic"}, "notes_on_the_results": {"notes": ["HSE06 can hold up moments and open a false gap in a compound of a 4d or 5d metal that is really a metal, as many ruthenates and molybdates are.", "HSE06 with spin–orbit coupling isn't set up here for magnets. The change that the coupling makes in r²SCAN+U would leave a gap of 1.43 eV, but what it does to this partly filled shell there needn't hold in HSE06.", "The remaining notes are on the crystal's structure and ground state.", "The lowest calculated mixture of competing phases rests on the fitted energy of W, with which that metal's compounds are usually off by 0.1 eV for each of its atoms, and seldom by over 0.3. Alloys and other metal-rich compounds of W are left out in r²SCAN+U, and one of them might lower the mixture."]}, "run_times": {"this_property": ["HSE06 single point with band energies (40 atoms, 18 k-points, bands at 8 k-points, spin-polarised): 3.4 min on 32 vCPUs (AMD EPYC).", "PBEsol+U single point, 2 runs (40 atoms, 6 k-points, spin-polarised): 23 to 39 s each on 4 vCPUs (AMD EPYC).", "PBEsol+U search for the lowest filling of the orbitals (40 atoms, 6 k-points, spin-polarised, light settings): 5.9 min on 4 vCPUs (AMD EPYC).", "HSE06 single point with band energies (40 atoms, 18 k-points, bands at 8 k-points, spin-polarised): 15 min on 32 vCPUs (AMD EPYC).", "Together these used 10 vCPU-hours."]}}